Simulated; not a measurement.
{"step": "C2H5* → CH3* + CH2*", "face": "Pt(111)", "about": "Part of a network of reactions for the thermal atomic layer deposition of Pt on itself. The slab was cut from the crystal at rev-vdW-DF2's lattice (a = 3.954 Å), and is 6.8 Å thick, with its lowest 50% of atoms held. In rev-vdW-DF2's tests of this slab with Cl, CO and an adatom, a finer k-mesh than the energies' moved an energy of adsorption by up to 0.02 eV (1.5%), a wider cell (where the site was the same) by 0.03 eV (1.7%), and more held layers by 0.04 eV (2.7%), where the percentages are of those energies' mean size.", "method": "Plane-wave PAW DFT in our DFT code. rev-vdW-DF2 made the structures and vibrations, from starts that learned potentials proposed, and r²SCAN+rVV10, optB88-vdW and RPBE are single points on those structures. optB88-vdW is close kin to rev-vdW-DF2, so their agreement shows little, and RPBE has no dispersion, so it binds large fragments too weakly. A star marks what is adsorbed. Each fragment is alone in its cell on a clean face, where a film that grows is crowded and rough. Energies are electronic, with no zero-point energy unless they say so. The slab is Pt76, with its lowest 38 atoms held, in a cell of 1.29 nm² by 25 Å, with a dipole correction. Its k-mesh is 2×2 shifted for structures and 3×3 shifted for energies, which are extrapolated from a Gaussian smearing of 0.2 eV. Each energy had a search for lower electronic states. rev-vdW-DF2's also tested for a magnet, and the other methods have spin only where it found one. Wavenumbers are with the slab held still, so by the reduced mass the stretch of a bond to one of its atoms is too low, by up to about half where that atom is much the lighter. Reactants and products are each at their lowest found, and apart, from runs that aren't among those timed here. Atoms count as bonded within 1.22 times the sum of their covalent radii plus 0.1 Å, and hollows of different stacking aren't told apart.", "search": "The learned potential PET-MAD began 18 scans and 40 guesses with the bonds half made, and refined the lowest, which it also tried at 24 other places. Another learned potential climbed from 32 copies of the lowest tops. DFT tried 1 of the lowest paths, and a lower one may exist. Moves between sites and conformers are taken to be faster than the step. One calculator jumped between all these structures, which is the likely cause of any warning on its trajectory's energy.", "known_errors": ["Against 15 barriers of small molecules on Ru, Rh, Ir and NiAl, derived from measurements (three are those of functionals that match molecular beams, one of them RPBE), the mean absolute error was 0.41 eV (46% of the mean size) in rev-vdW-DF2, 0.50 (55%) in r²SCAN+rVV10, 0.35 (39%) in optB88-vdW and 0.16 (18%) in RPBE. On average rev-vdW-DF2 put the 7 from the gas 0.56 eV (77%) too low, the 5 splittings on the surface 0.29 eV (31%) too low and the 3 recombinations 0.28 eV (22%) too high. In rev-vdW-DF2, 29 differences between them of over 0.2 eV (0.87 on average) were 58% off, and 86% had the right sign. So rev-vdW-DF2 missed our pass mark (0.2 eV and 25%, with differences under 50% off and 85% right in sign). RPBE met it. Trends between faces are barely tested. No measured case had a halogen, a precursor or a large ligand, or was on Mo or a silicide.", "A random 162 steps were searched again on PET-MAD alone, about three times as hard and from another seed. In rev-vdW-DF2 its top was over 0.1 eV lower (about 14% of a typical barrier) in 24, and that much higher in 11. Only 10 of the lower ones were converged saddles that lead to the products, and those were at most 0.5 eV lower.", "As a test of the program alone, VASP made r²SCAN+rVV10 single points on the same structures for 1099 steps of smaller fragments without spin. Its barriers differed from our DFT code's by a mean 0.004 eV (0.6% of their mean size), and by at most 0.03."], "outcome": "The top is a saddle that was converged on DFT's forces, with a negative curvature along its mode. DFT relaxations from its two sides gave the structures before and after it. Those could stop at 0.05 eV/Å, so either may be a shelf and no true minimum.", "top_above_the_reactants_eV": {"rev-vdW-DF2": 1.62, "r²SCAN+rVV10": 1.62, "optB88-vdW": 1.72, "RPBE": 1.81, "range": "0.19 eV, 11% of their mean size (0.10 eV without RPBE)"}, "reaction_energy_eV": {"rev-vdW-DF2": 0.23, "r²SCAN+rVV10": 0.13, "optB88-vdW": 0.28, "RPBE": 0.36, "range": "0.23 eV, 92% of their mean size (0.15 eV without RPBE)", "signs": "agree"}, "rates": {"about": "By transition-state theory, at kT/h over the highest in free energy of the top and the two sides, with no tunnelling, diffusion or count of equivalent paths. Where two fragments meet, a constant is per site, and is to be multiplied by both coverages. The adsorbate's atoms vibrate harmonically on a rigid slab, with imaginary modes and those under 50 cm⁻¹ raised to that, which understates the entropy of what is loosely bound.", "°C": [200, 300, 400], "forward": {"rev-vdW-DF2_zero_point_change_to_the_top_eV": -0.08, "rev-vdW-DF2_prefactor_over_the_top_at_300_°C_per_s": "6.0e+12", "log10_rate_constant_per_s": {"rev-vdW-DF2": [-3.6, -0.7, 1.4], "r²SCAN+rVV10": [-3.7, -0.8, 1.3], "optB88-vdW": [-4.7, -1.6, 0.6], "RPBE": [-5.7, -2.4, -0.1], "range": [2.1, 1.7, 1.5], "range_without_RPBE": [1.1, 0.9, 0.8]}}, "backward": {"rev-vdW-DF2_zero_point_change_to_the_top_eV": 0.0, "rev-vdW-DF2_prefactor_over_the_top_at_300_°C_per_s": "5.1e+12", "log10_rate_constant_per_s": {"rev-vdW-DF2": [-2.1, 0.5, 2.3], "r²SCAN+rVV10": [-3.3, -0.5, 1.5], "optB88-vdW": [-2.7, 0.0, 1.9], "RPBE": [-2.8, 0.0, 1.9], "range": [1.2, 1.0, 0.8], "range_without_RPBE": [1.2, 1.0, 0.8]}}}, "in_rev-vdW-DF2": {"apart": {"C2H5*": "C to 1 Pt", "CH2*": "C to 2 Pt", "CH3*": "C to 1 Pt"}, "along_the_path": {"before": {"eV_against_the_top_on_the_structures_mesh": -1.62, "parting_C1–C4_Å": 1.51, "bonded": "C to 1 Pt"}, "top": {"eV_against_the_top_on_the_structures_mesh": 0.0, "parting_C1–C4_Å": 1.91, "bonded": "C to 2 Pt; C to 1 Pt"}, "after": {"eV_against_the_top_on_the_structures_mesh": -0.83, "parting_C1–C4_Å": 2.67, "bonded": "C to 2 Pt; C to 1 Pt"}}, "at_the_top": {"bonds_to_the_slab_Å": {"C1–Pt(s)": [2.1, 2.19], "C4–Pt(s)": [2.29]}, "own_bonds_Å": {"C1–H2": 1.09, "C1–H3": 1.09, "C1–C4": 1.91, "C4–H5": 1.09, "C4–H6": 1.11, "C4–H7": 1.09}, "bader_charge_e": 0.05, "bader_charges_e": {"C1": -0.16, "H2": 0.06, "H3": 0.07, "C4": -0.12, "H5": 0.06, "H6": 0.08, "H7": 0.05}, "work_function_eV": {"clean": 5.95, "with_it": 5.29}, "d_band_centre_of_the_bonded_atoms_when_clean_eV": -2.18, "largest_move_of_a_slab_atom_Å": 0.24, "wavenumbers_cm-1": "539i 69i 139 146 177 321 482 696 790 869 998 1057 1208 1331 1368 1381 2791 2977 3015 3068 3107", "structure_Å": "C1 0.00 0.00 1.77; H2 -0.34 0.92 2.24; H3 0.83 -0.47 2.31; C4 -1.33 -1.16 2.49; H5 -1.75 -0.38 3.14; H6 -2.20 -1.75 2.12; H7 -0.65 -1.85 3.00; Pt(s) -1.08 -0.94 0.23; Pt(s) 1.16 0.76 0.08"}}, "run_times": ["a search for a fragment's poses with the learned potential PET-MAD (83 atoms): 139 s on 16 vCPUs (AMD EPYC).", "a search for a step's saddles with the learned potential PET-MAD (83 atoms): 1,190 s on 16 vCPUs (AMD EPYC).", "rev-vdW-DF2 search for a saddle and its ends in our DFT code, with the learned potential PET-MAD choosing the steps (83 atoms): 808 s on 16 vCPUs (AMD EPYC).", "rev-vdW-DF2 relaxation of a slab in our DFT code (76 atoms): 85 s on 16 vCPUs (Intel Xeon).", "rev-vdW-DF2 single point on a slab in our DFT code, with a search for lower electronic states, 3 runs (76 to 83 atoms): 26 to 1,192 s each on 16 vCPUs (AMD EPYC).", "r²SCAN+rVV10 single point on a slab in our DFT code, with a search for lower electronic states, 2 runs (76 to 83 atoms): 201 to 527 s each on 16 vCPUs (AMD EPYC, Intel Xeon).", "optB88-vdW single point on a slab in our DFT code, with a search for lower electronic states, 2 runs (76 to 83 atoms): 106 to 168 s each on 16 vCPUs (AMD EPYC, Intel Xeon).", "RPBE single point on a slab in our DFT code, with a search for lower electronic states, 2 runs (76 to 83 atoms): 74 to 88 s each on 16 vCPUs (Intel Xeon).", "searches for saddles and their ends with a learned potential, and not DFT (83 atoms): 7 s on one shared H100.", "rev-vdW-DF2 force constants of an adsorbate by finite differences in our DFT code, 2 runs (83 atoms): 744 to 1,921 s each on 16 vCPUs (Intel Xeon)."]}